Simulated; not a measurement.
{"material": "amorphous SiO₂/largely crystalline HfO₂ with an oxide layer of 75% P and 25% Li", "family": "dipole layers between amorphous silica and largely crystalline hafnia", "design": {"dopant": "Li", "codopant": "P", "share": 75}, "added_cations_1e14_per_cm2": {"Li": 1.81, "P": 5.44}, "method": "Learned potentials made this structure. NEP89 quenched the two films, and PET-MAD relaxed them, and then, with every mass set to 25 u, melted the middle of the stack at 5000 K, held it at 3200 K for 4.5 ps, cooled it to 1400 K in 9 ps and then to 100 K, and relaxed it. r²SCAN at 500 eV (PAW, Γ point, dipole correction) then relaxed it for up to 12 steps, towards 0.12 eV/Å. Atoms tagged 0 stayed where the potentials put them, and those tagged 2 moved as one body. The undoped stacks' and crystalline oxides' values were calculated beforehand in the DFT code, with the same PAW files. A threshold shift is the vacuum step of a blank, which is the same stack with a layer of HfO₂, less this stack's. In trials with P alone, no chain of bonds joined the silica to the hafnia in 3 of 16 cells. The shift of such a cell is that of two separate faces with the oxide between them, and not of a bonded gate stack.", "check_against_measurements": "This method missed its check: for six elements, differences between mean shifts were 0.32 V off, where 0.25 was allowed and predicting no change gives 0.44. That supports a large change's direction, and not its size. The other quantities are unchecked. No measured shift was compared for Li. No measured shift was compared for P.", "limits": "There is no silicon channel, gate metal or fixed charge, and the layer was put at the interface by hand. The potentials have no explicit long-range electrostatics. PET-MAD's energies favour large dipoles more than r²SCAN's do, so it probably exaggerates differences between layers. The slab's free faces can set its gap. The melt's height is fixed by an assumed volume for each oxide, which the added thickness mostly repeats.", "note": "This is one small glass. Its step scatters from glass to glass by 0.6 to 1.2 V, depending on the layer, so only the mean of many is a prediction. A state's shares are as the DFT code divides it among the atoms, and another division would give other shares.", "zero_of_the_shifts": "The blank only adds HfO₂ to HfO₂, which should shift nothing, yet its vacuum step lies 0.26 ± 0.05 V from that of the stack with no layer, for an unknown cause. So the zero of these shifts is unsure by about that much, and those from the blank were mostly more negative than the measured ones.", "threshold_shift_of_all_cells_V": {"mean": -0.681, "standard_error": 0.123, "cells": 127, "mean_from_the_stack_with_no_layer": -0.417}, "r2SCAN": {"vacuum_step_hafnia_less_silica_eV": -1.166, "slab_gap_eV": 3.646, "highest_filled_state_shares": {"O": 0.93, "Si": 0.05, "Hf": 0.0, "P": 0.0, "Li": 0.02}, "lowest_empty_state_shares": {"O": 0.39, "Si": 0.0, "Hf": 0.61, "P": 0.0, "Li": 0.0}, "threshold_shift_V": -0.536, "largest_force_left_eV_per_angstrom": 0.104, "dopants": {"Li": {"effective_coordination_number": 2.0, "oxygen_bond_angstrom": 1.816, "share_of_its_oxygens_on_Si": 0.25, "share_of_its_oxygens_on_Hf": 0.0}, "P": {"effective_coordination_number": 3.85, "oxygen_bond_angstrom": 1.533, "share_of_its_oxygens_on_Si": 0.05, "share_of_its_oxygens_on_Hf": 0.47}}, "Si_O_Si_bridges": 47, "oxygens_on_one_Si": 2, "O_O_bonds": 0}, "structure_from_the_learned_potentials": {"cell_angstrom": [10.5, 10.5, 30.0], "elements": "O O O O O Si Si Si Si O Si Si O O O O O O O O Si Si O O Si Si O O O O Si O O Si Si O O Si O O Si Si Si Si O Si O O O O O O Si Si O O O Si O O O O O Si O O O O O Si O O Hf O Hf Hf Hf Hf O O O O O O O O O O O Hf O O O O O O O O O O O O O O Hf Hf Hf O O O O O Hf Hf Hf O O O O O Hf Hf Hf Hf Hf Hf O Hf O Hf Hf O O O O O Hf Hf O O Hf O O O P P O O O O O O O O O O O Li P P O O P Li O O P O", "tags": "011010011110010011100101011000111100001111111011100001110000000000111001221111211121211221222121121212211212212121211212122122221122111121222112111111111111111111111111", "positions_angstrom": [[1.5, 6.109, 8.81], [10.22, 2.236, 11.903], [0.251, 10.115, 11.986], [9.453, 1.032, 5.483], [10.082, 7.605, 12.346], [4.208, 8.184, 6.488], [9.647, 2.476, 6.278], [9.17, 6.416, 11.723], [0.68, 8.561, 11.635], [3.706, 9.465, 10.738], [7.737, 3.74, 9.633], [3.072, 6.487, 8.676], [7.533, 4.379, 8.179], [9.667, 4.952, 12.248], [8.498, 3.562, 5.864], [2.8, 2.696, 7.802], [2.387, 1.715, 10.125], [1.391, 3.981, 11.016], [4.964, 7.69, 12.202], [9.347, 2.106, 7.841], [7.524, 4.675, 6.593], [10.315, 3.753, 11.317], [7.769, 8.031, 7.922], [4.114, 3.697, 10.991], [6.704, 9.218, 7.951], [0.19, 7.023, 9.164], [7.617, 6.787, 12.112], [3.265, 4.152, 5.718], [8.193, 6.123, 6.208], [9.105, 8.671, 5.682], [2.65, 2.917, 11.29], [6.313, 2.718, 12.312], [9.428, 0.497, 9.939], [6.901, 1.511, 11.386], [9.963, 10.041, 5.994], [0.976, 9.902, 5.475], [5.645, 8.907, 6.766], [2.952, 1.328, 8.666], [5.739, 0.432, 11.227], [2.686, 2.188, 12.658], [6.134, 6.719, 12.77], [3.597, 7.946, 11.342], [9.687, 0.77, 11.509], [5.564, 4.029, 11.626], [9.486, 6.432, 10.106], [2.338, 2.895, 6.245], [8.154, 0.777, 12.14], [3.576, 6.804, 10.199], [6.652, 4.565, 10.528], [3.351, 7.867, 7.841], [0.69, 3.065, 6.113], [9.98, 10.101, 7.616], [4.397, 5.188, 6.356], [4.956, 10.205, 10.034], [5.91, 9.102, 9.357], [5.63, 1.394, 14.982], [5.934, 4.643, 6.153], [2.359, 10.478, 6.09], [3.961, 5.355, 7.924], [3.424, 9.337, 5.668], [2.252, 0.192, 7.722], [2.692, 1.472, 5.495], [4.458, 0.77, 8.93], [8.807, 7.499, 6.815], [10.143, 7.243, 7.678], [4.354, 6.725, 5.741], [0.671, 8.338, 10.011], [9.301, 3.786, 10.036], [7.288, 2.177, 9.938], [9.003, 0.622, 8.398], [7.481, 0.161, 7.968], [2.174, 8.12, 12.131], [3.963, 5.024, 24.096], [5.113, 3.273, 24.521], [8.288, 8.347, 20.447], [5.585, 3.329, 18.904], [0.077, 3.222, 19.086], [0.322, 10.449, 18.415], [10.363, 3.283, 24.525], [9.616, 9.367, 19.477], [4.648, 10.281, 17.353], [1.607, 1.52, 18.82], [2.671, 3.281, 24.472], [6.534, 1.522, 18.878], [5.433, 5.025, 22.707], [9.293, 3.286, 20.776], [9.324, 6.711, 20.561], [5.432, 8.526, 22.705], [10.359, 10.282, 24.52], [3.293, 8.879, 17.141], [7.917, 10.28, 24.471], [7.959, 8.53, 22.513], [5.434, 1.528, 22.702], [4.96, 2.858, 16.982], [2.668, 10.278, 24.468], [7.05, 10.316, 20.839], [3.973, 3.199, 20.049], [2.712, 1.533, 22.513], [8.92, 2.123, 15.08], [2.71, 8.532, 22.508], [0.012, 2.79, 16.976], [5.11, 10.277, 24.518], [5.108, 6.775, 24.52], [6.663, 5.004, 18.862], [5.656, 6.771, 19.126], [1.298, 10.283, 22.995], [2.735, 1.494, 20.425], [7.961, 5.029, 22.516], [10.359, 6.779, 24.521], [6.314, 7.152, 14.37], [7.916, 6.783, 24.471], [3.17, 1.63, 15.828], [6.552, 3.277, 22.995], [5.652, 10.142, 19.047], [1.301, 3.283, 22.997], [1.607, 10.252, 20.911], [6.792, 6.73, 20.834], [7.963, 1.532, 22.514], [2.528, 6.816, 17.142], [7.92, 3.28, 24.472], [2.81, 5.089, 20.449], [3.961, 8.526, 24.094], [9.211, 8.53, 24.099], [8.299, 5.045, 20.313], [6.547, 6.776, 22.996], [9.214, 5.029, 24.1], [2.667, 6.782, 24.464], [3.966, 1.526, 24.096], [1.688, 6.79, 20.81], [8.002, 1.667, 20.423], [6.549, 10.278, 22.995], [0.182, 8.532, 22.709], [1.516, 3.336, 20.818], [6.715, 3.262, 20.768], [9.402, 4.694, 18.703], [4.24, 8.322, 18.903], [9.215, 1.532, 24.1], [2.733, 8.516, 20.377], [0.184, 1.535, 22.709], [2.712, 5.027, 22.511], [1.296, 6.781, 22.992], [5.974, 7.106, 16.91], [4.125, 0.008, 20.282], [0.182, 5.031, 22.707], [2.754, 5.39, 17.53], [3.511, 4.78, 14.873], [6.843, 8.479, 18.975], [2.595, 10.311, 14.107], [4.714, 5.626, 15.442], [1.766, 4.785, 18.544], [0.828, 1.458, 14.994], [1.814, 8.99, 18.636], [9.528, 1.444, 19.152], [2.738, 5.335, 13.786], [9.826, 0.381, 16.691], [4.262, 3.434, 14.63], [4.216, 8.105, 15.416], [2.675, 0.417, 12.379], [10.025, 1.748, 15.986], [2.108, 0.604, 15.239], [1.833, 10.197, 16.47], [2.681, 4.49, 16.229], [4.619, 2.224, 15.641], [7.33, 1.81, 14.31], [4.119, 5.23, 18.252], [4.206, 6.487, 20.537], [5.322, 7.09, 15.57], [5.56, 5.21, 12.738]]}, "structure_after_r2SCAN": {"cell_angstrom": [10.5, 10.5, 30.0], "elements": "O O O O O Si Si Si Si O Si Si O O O O O O O O Si Si O O Si Si O O O O Si O O Si Si O O Si O O Si Si Si Si O Si O O O O O O Si Si O O O Si O O O O O Si O O O O O Si O O Hf O Hf Hf Hf Hf O O O O O O O O O O O Hf O O O O O O O O O O O O O O Hf Hf Hf O O O O O Hf Hf Hf O O O O O Hf Hf Hf Hf Hf Hf O Hf O Hf Hf O O O O O Hf Hf O O Hf O O O P P O O O O O O O O O O O Li P P O O P Li O O P O", "tags": "011010011110010011100101011000111100001111111011100001110000000000111001221111211121211221222121121212211212212121211212122122221122111121222112111111111111111111111111", "positions_angstrom": [[1.5, 6.109, 8.81], [10.181, 2.218, 11.908], [0.239, 10.092, 11.98], [9.453, 1.032, 5.483], [10.066, 7.594, 12.345], [4.208, 8.184, 6.488], [9.647, 2.476, 6.278], [9.162, 6.395, 11.731], [0.671, 8.539, 11.634], [3.702, 9.433, 10.727], [7.708, 3.725, 9.632], [3.072, 6.487, 8.676], [7.533, 4.379, 8.179], [9.663, 4.934, 12.258], [8.498, 3.562, 5.864], [2.8, 2.696, 7.802], [2.36, 1.686, 10.118], [1.363, 3.947, 11.009], [4.96, 7.658, 12.207], [9.347, 2.106, 7.841], [7.524, 4.675, 6.593], [10.29, 3.732, 11.322], [7.769, 8.031, 7.922], [4.08, 3.628, 10.997], [6.704, 9.218, 7.951], [0.184, 7.013, 9.168], [7.602, 6.725, 12.124], [3.265, 4.152, 5.718], [8.193, 6.123, 6.208], [9.105, 8.671, 5.682], [2.608, 2.873, 11.299], [6.298, 2.686, 12.305], [9.428, 0.488, 9.935], [6.889, 1.489, 11.375], [9.963, 10.041, 5.994], [0.976, 9.902, 5.475], [5.645, 8.907, 6.766], [2.952, 1.328, 8.666], [5.73, 0.406, 11.222], [2.62, 2.139, 12.664], [6.113, 6.659, 12.773], [3.597, 7.919, 11.344], [9.671, 0.747, 11.51], [5.528, 3.982, 11.618], [9.487, 6.413, 10.113], [2.338, 2.895, 6.245], [8.133, 0.735, 12.125], [3.588, 6.784, 10.194], [6.6, 4.529, 10.51], [3.351, 7.867, 7.841], [0.69, 3.065, 6.113], [9.98, 10.101, 7.616], [4.397, 5.188, 6.356], [4.945, 10.188, 10.028], [5.906, 9.093, 9.351], [5.498, 1.163, 14.963], [5.934, 4.643, 6.153], [2.359, 10.478, 6.09], [3.961, 5.355, 7.924], [3.424, 9.337, 5.668], [2.252, 0.192, 7.722], [2.692, 1.472, 5.495], [4.458, 0.77, 8.93], [8.807, 7.499, 6.815], [10.143, 7.243, 7.678], [4.354, 6.725, 5.741], [0.656, 8.329, 10.011], [9.267, 3.777, 10.048], [7.273, 2.153, 9.925], [9.003, 0.622, 8.398], [7.481, 0.161, 7.968], [2.165, 8.083, 12.12], [3.932, 4.8, 24.105], [5.082, 3.049, 24.53], [8.242, 8.125, 20.454], [5.546, 3.104, 18.908], [0.027, 2.994, 19.11], [0.28, 10.227, 18.441], [10.332, 3.059, 24.534], [9.586, 9.134, 19.507], [4.593, 10.097, 17.363], [1.574, 1.296, 18.836], [2.64, 3.057, 24.481], [6.502, 1.305, 18.886], [5.402, 4.8, 22.716], [9.253, 3.07, 20.792], [9.266, 6.484, 20.576], [5.401, 8.302, 22.714], [10.328, 10.058, 24.529], [3.249, 8.692, 17.16], [7.886, 10.056, 24.48], [7.928, 8.306, 22.522], [5.403, 1.304, 22.711], [4.904, 2.633, 16.985], [2.637, 10.054, 24.477], [7.011, 10.092, 20.845], [3.941, 2.975, 20.046], [2.681, 1.309, 22.522], [8.809, 1.857, 15.126], [2.679, 8.308, 22.517], [-0.078, 2.529, 17.005], [5.079, 10.053, 24.526], [5.077, 6.551, 24.529], [6.612, 4.78, 18.863], [5.616, 6.556, 19.122], [1.267, 10.059, 23.004], [2.706, 1.277, 20.436], [7.93, 4.805, 22.524], [10.328, 6.555, 24.53], [6.283, 7.021, 14.389], [7.885, 6.559, 24.48], [3.058, 1.493, 15.836], [6.521, 3.053, 23.004], [5.619, 9.926, 19.044], [1.27, 3.059, 23.006], [1.576, 10.029, 20.92], [6.736, 6.512, 20.84], [7.932, 1.308, 22.523], [2.499, 6.618, 17.174], [7.889, 3.056, 24.481], [2.764, 4.868, 20.463], [3.93, 8.302, 24.102], [9.18, 8.306, 24.108], [8.247, 4.823, 20.315], [6.516, 6.552, 23.005], [9.183, 4.805, 24.108], [2.636, 6.558, 24.473], [3.935, 1.302, 24.105], [1.642, 6.566, 20.818], [7.957, 1.443, 20.439], [6.518, 10.054, 23.004], [0.151, 8.308, 22.718], [1.483, 3.114, 20.83], [6.675, 3.044, 20.778], [9.352, 4.462, 18.707], [4.213, 8.123, 18.908], [9.184, 1.308, 24.109], [2.693, 8.286, 20.382], [0.153, 1.311, 22.718], [2.681, 4.802, 22.52], [1.266, 6.556, 23.001], [5.944, 6.894, 16.919], [4.103, -0.187, 20.283], [0.151, 4.807, 22.716], [2.713, 5.184, 17.534], [3.475, 4.607, 14.868], [6.804, 8.257, 18.975], [2.539, 10.176, 14.104], [4.685, 5.447, 15.431], [1.724, 4.569, 18.539], [0.718, 1.224, 15.015], [1.787, 8.783, 18.65], [9.499, 1.204, 19.199], [2.71, 5.166, 13.778], [9.742, 0.124, 16.725], [4.23, 3.259, 14.641], [4.178, 7.923, 15.438], [2.645, 0.377, 12.421], [9.926, 1.489, 16.02], [2.031, 0.426, 15.256], [1.789, 10.002, 16.477], [2.634, 4.314, 16.216], [4.53, 2.03, 15.641], [7.231, 1.5, 14.345], [4.079, 5.005, 18.243], [4.148, 6.27, 20.524], [5.287, 6.908, 15.582], [5.511, 5.162, 12.722]]}, "run_times": ["melt and quench of 2 cells with the learned potential PET-MAD, 64 runs (168 atoms): 2,181 to 4,657 s each on 4 vCPUs (AMD EPYC, Intel Xeon).", "r²SCAN relaxation, 128 runs (168 atoms): 106 to 568 s each on 16 vCPUs (AMD EPYC, Intel Xeon).", "HSE06 single point, 4 runs (168 atoms): 390 to 736 s each on 16 vCPUs (AMD EPYC, Intel Xeon)."]}